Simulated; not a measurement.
{"formula": "Y3Co7B2", "space_group": "R-3m", "property": "magnetocrystalline anisotropy and orbital moments", "method": {"name": "r²SCAN with spin–orbit coupling, in the projected form, by second variation, summed by tetrahedra, without the spins' canting", "program": "dft", "known_error": "On 20 ferromagnetic metals in our tests, given their measured structures and orders, it had the measured easy direction for 16 and the anisotropy constant within a factor of two for 10, but another order can reverse its sign. r²SCAN has no unique form for spins that can tilt. On 60 random magnets with small cells, in the DFT code but with smearing, older PAW data and coarser k-meshes, the spin–orbit part in its multicollinear form, which we trust less, differed from the projected form's by a median of 21%, and had the other sign for 6."}, "notes": ["The anisotropy is for 0 K, and includes the dipolar energy. We haven't tested the orbital moments against measurements.", "The remaining notes are on the crystal's structure and ground state.", "r²SCAN puts the magnetic metals Cr, Fe and Co too low in energy beside many of their compounds, so one that has been made can seem unstable, most of all where that element is among its competing phases.", "r²SCAN can give a metal moments that are too large, or that the real one lacks, and can choose the wrong order."], "structure": {"cell": {"a": 5.076, "c": 21.321}, "sites": [["Y", "3a", 0, 0, 0], ["Y", "6c", 0, 0, 0.1451], ["Co", "3b", 0, 0, 0.5], ["Co", "18h", 0.1641, 0.8359, 0.4019], ["B", "6c", 0, 0, 0.33]], "relaxed_in": "r²SCAN", "starting_structure": "a calculated one from the Alexandria database"}, "values": {"anisotropy_constant_MJ_per_m3": -0.63, "anisotropy_energy_meV_per_magnetic_atom": -0.089, "easy_plane_at_right_angles_to": "c", "direction_is_clear_of_the_k_point_error": true, "orbital_moments_μB": {"spins along c": {"Y2": -0.008, "Co1": 0.082, "Co2": 0.066}, "spins along a": {"Y2": -0.008, "Co1": 0.085, "Co2": 0.066}}}, "ground_state": {"method": "r²SCAN", "program": "dft", "energy_above_hull_meV_per_atom": 76, "magnetic_order": "antiferromagnetic"}, "notes_on_the_results": {"notes": ["In the calculated order, spins are parallel out to 2.58 Å, and opposed in all of the Co2–Co2 pairs at 2.92 Å and in all at 3.87 Å. An element's sites are numbered as they come in the structure. The real crystal's pattern can be another.", "Spin–orbit coupling is added to the collinear state by second variation. In r²SCAN the spin moments within atomic spheres are Y2 ±0.23, Co1 ±1.66, Co2 ±1.22 μB.", "The spins lie in the plane at right angles to c. Along c they cost 0.089 meV per magnetic atom more, so K = −0.63 MJ/m³, to within about 0.01 from the k-points and how they are summed.", "In meV per magnetic atom, the energy along a less that along c is made of −0.068 from spin–orbit coupling in second variation with smearing, −0.004 from removing the smearing and −0.017 from the dipolar fields between the atoms (without a sample's shape). Half the change in each element's spin–orbit energy is Y −0.005, Co −0.062, B +0.000. That splits what two elements cause together equally between them, and would add up to the first part if second order were exact.", "Orbital moments are means over a site's atoms, projected on orthogonalised (Löwdin) atomic orbitals, in second variation, and positive where parallel to the atom's spin.", "The dipolar part is summed over the spin density of the run without spin–orbit coupling. It leaves out each atom's field on itself, taking an atom to be all the points that lie nearest to it. With touching spheres as the atoms, it would be −0.016 meV per magnetic atom, in place of −0.017.", "In its projected form, r²SCAN sees the spin density only along the direction that is being tested, so a tilt of the spins away from that direction has no exchange field. Symmetry lets the spins cant when they lie along some of these directions. The projected form leaves out the energy of that canting, which can exceed the whole anisotropy, and reverse its sign.", "The finest k-mesh has 1,024 points. The directions' energies are summed on it by tetrahedra, which have no smearing but converge more slowly with the k-mesh. The density, the spin and orbital moments and the elements' shares have a Gaussian smearing of 0.1 eV. The PAW data and the cutoff, of 561 eV, are the defaults of the DFT code."]}, "run_times": {"this_property": ["r²SCAN single point (24 atoms, 128 k-points, spin-polarised): 59 s on 8 vCPUs (Intel Xeon).", "NumPy and SciPy, dipolar sum over the spin density: 15 s on 8 vCPUs (Intel Xeon).", "r²SCAN single point with force-theorem magnetic anisotropy, continued from the converged state, 2 runs (24 atoms, 128 k-points, spin-polarised): 2.2 min and 8.2 min (1,024-point k-mesh for the non-self-consistent bands) on 8 vCPUs (Intel Xeon).", "Together these used 93 vCPU-minutes."]}}